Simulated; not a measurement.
{"formula": "Au7Al2Sn2", "space_group": "P-1", "property": "Bader charges", "method": {"name": "r²SCAN, with Bader's analysis of the density", "program": "our DFT code", "known_error": "In our tests on over 100 crystals, our DFT code's and VASP's mean charges of an element differed by 0.01 e in the median, and by about 0.3 e at most, in perchlorates, where our DFT code's match a calculation with all the electrons."}, "notes": ["Sites are numbered by element in the order of the structure's list, and are given only where an element's atoms differ by 0.05 e or more.", "A Bader charge is not an oxidation state: in a salt it's usually smaller, and in an alloy it also counts how the atoms share the space.", "Our own script averages the atoms' charges, and gives any maximum of the density on a bond between two like atoms of a non-metal or metalloid to those atoms.", "Electrons between the atoms, as in an electride, count as an atom's unless the density has a maximum there.", "The values leave out spin–orbit coupling."], "structure": {"cell": {"a": 5.468, "b": 6.193, "c": 7.172, "alpha": 112.1, "beta": 93.76, "gamma": 104.26}, "sites": [["Au", "1a", 0, 0, 0], ["Au", "2i", 0.091, 0.284, 0.4236], ["Au", "2i", 0.2439, 0.4765, 0.0283], ["Au", "2i", 0.3816, 0.0936, 0.6792], ["Al", "2i", 0.1177, 0.8317, 0.293], ["Sn", "2i", 0.4367, 0.6784, 0.7381]], "relaxed_in": "r²SCAN", "starting_structure": "a calculated one from the Alexandria database"}, "values": {"mean_charges_e": {"Au": -0.77, "Al": 1.94, "Sn": 0.76}, "charges_of_unlike_sites_e": {"Au1": -0.49, "Au2": -0.95, "Au3": -0.77, "Au4": -0.74}, "mean_basin_volumes_Å3": {"Au": 22.8, "Al": 6.8, "Sn": 20.6}}, "ground_state": {"method": "r²SCAN", "program": "our DFT code", "energy_above_hull_meV_per_atom": 62, "magnetic_order": "none"}, "run_times": {"this_property": ["Our DFT code, r²SCAN single point with Bader charges (11 atoms, 432 k-points): 36 s on 16 vCPUs (Intel Xeon)."]}}